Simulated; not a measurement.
{"formula": "FePd5Ag2", "space_group": "I4/mmm", "property": "electric field gradients and quadrupole couplings", "method": {"name": "r²SCAN", "program": "our DFT code", "known_error": "In our tests on 74 crystals, none a known magnet or with a U, 83 quadrupole couplings lay typically 10% from the measured ones, but small ones can be far off, and in four salts with nearly degenerate d orbitals Fe's Mössbauer splittings were mostly 1.6 to 3 times too large."}, "notes": ["The gradients are for atoms at rest. Vzz is the tensor's principal value of largest size. A coupling is the size of eQVzz/h, for the isotope's tabulated quadrupole moment Q (Stone, IAEA, INDC(NDS)-0833, 2021). A site's number counts its element's sites in the structure's order.", "The gradients are those of the magnetic state, whose order, uneven filling of the orbitals or slight distortion can give a site a gradient or an asymmetry that the structure's symmetry forbids. Where it makes a site's atoms differ, the largest is given. An NQR line leaves out the hyperfine field of that order, which would split it.", "The remaining notes are on the crystal's structure and ground state.", "r²SCAN puts the magnetic metals Cr, Fe and Co too low in energy beside many of their compounds, so one that has been made can seem unstable, most of all where that element is among its competing phases.", "r²SCAN can give a metal moments that are too large, or that the real one lacks, and can choose the wrong order."], "caution": "Some of these results are doubtful; see the notes after them.", "values": {"sites": {"Fe": {"Vzz_1e21_V_per_m2": -1.57, "asymmetry": 0.0}, "Pd1": {"Vzz_1e21_V_per_m2": -3.52, "asymmetry": 0.0, "Vzz_axis": "along c", "isotope": "105Pd", "quadrupole_coupling_size_MHz": 56.2, "highest_NQR_line_MHz": 16.9}, "Pd2": {"Vzz_1e21_V_per_m2": -2.57, "asymmetry": 0.37, "Vzz_axis": "at right angles to c", "isotope": "105Pd", "quadrupole_coupling_size_MHz": 41.1, "highest_NQR_line_MHz": 12.0}, "Ag": {"Vzz_1e21_V_per_m2": -0.63, "asymmetry": 0.0}}}, "structure": {"cell": {"a": 3.973, "c": 15.431}, "sites": [["Fe", "2a", 0, 0, 0], ["Pd", "2b", 0, 0, 0.5], ["Pd", "8g", 0, 0.5, 0.1178], ["Ag", "4e", 0, 0, 0.2499]], "relaxed_in": "r²SCAN", "starting_structure": "a calculated one from the Alexandria database"}, "ground_state": {"method": "r²SCAN", "program": "our DFT code", "energy_above_hull_meV_per_atom": 13, "magnetic_order": "antiferromagnetic"}, "notes_on_the_results": {"notes": ["By Löwdin's projections, Pd1's d orbitals hold 9.35 electrons, and dxy + dx²−y² − (dxz + dyz)/2 − dz² is −0.01, with z along the axis of Vzz; Pd2's d orbitals hold 9.42 electrons, and dxy + dx²−y² − (dxz + dyz)/2 − dz² is +0.01, with z along the axis of Vzz. These counts move charge from anions to cations, so they compare only between sites with like neighbours, and to about 0.03 electron. A positive imbalance makes Vzz more positive, but uneven p orbitals, which aren't counted, often outweigh it.", "The gradient at Pd1 and Pd2 is what is left of large parts that cancel. In our repeats of gradients over 0.3 × 10²¹ V/m² that passed our other checks, our DFT code's and VASP's sizes differed by over a quarter at 3 of 36 sites of Pd and 12 of 55 of Pt.", "At Fe and Ag, a coarser mesh of k-points may change the gradient by up to a quarter, or by 0.04 × 10²¹ V/m² where it is small."]}, "run_times": {"this_property": ["Our DFT code, r²SCAN single point with electric field gradients, 2 runs (16 atoms, spin-polarised): 26 s (392 k-points) and 35 s (768 k-points) on 16 vCPUs (AMD EPYC).", "Our DFT code, r²SCAN single point (16 atoms, 392 k-points, spin-polarised): 35 s on 16 vCPUs (AMD EPYC).", "Together these used 26 vCPU-minutes."]}}